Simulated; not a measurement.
{"formula": "Sc7BCl12", "space_group": "R3", "property": "band gap and magnetic moments under pressure", "method": {"name": "r²SCAN, from cells of slightly less and more volume with the shape and atoms relaxed, at 0 K", "program": "dft", "known_error": "In our tests of r²SCAN on nine mostly stiff crystals without moments, the gap's dE/d ln V was on average 1.0 eV from the measured one and its dE/dP 7 meV per GPa, though a soft crystal's error per GPa can be many times that, and those tests say nothing of a magnet's slopes."}, "notes": ["The remaining notes are on the crystal's structure and ground state.", "r²SCAN can choose the wrong magnetic order, or give one to a crystal that really has none."], "caution": "Some of these results are doubtful; see the notes after them.", "structure": {"cell": {"a": 13.091, "c": 8.915}, "sites": [["Sc", "3a", 0, 0, 0], ["Sc", "9b", 0.0445, 0.164, 0.3705], ["Sc", "9b", 0.1608, 0.1173, 0.6695], ["B", "3a", 0, 0, 0.5155], ["Cl", "9b", 0.0243, 0.5869, 0.1785], ["Cl", "9b", 0.0512, 0.1839, 0.8521], ["Cl", "9b", 0.1063, 0.3575, 0.1896], ["Cl", "9b", 0.1734, 0.1251, 0.1809]], "relaxed_in": "r²SCAN", "starting_structure": "a measured one from the Crystallography Open Database"}, "values": {"gap_slope_with_pressure_meV_per_GPa": -8.7, "gap_slope_with_log_volume_eV": 0.29, "least_direct_gap_slope_with_log_volume_eV": -0.17, "log_moment_slope_with_log_volume": 2.04, "hydrostatic_bulk_modulus_GPa": 32.9}, "ground_state": {"method": "r²SCAN", "program": "dft", "energy_above_hull_meV_per_atom": 0, "band_gap_eV": 0.31, "magnetic_order": "antiferromagnetic"}, "notes_on_the_results": {"notes": ["With 1% less and more volume (steps of 0.01 in ln V), and the shape and atoms relaxed, in the same magnetic order, the pressure changes by +0.34 and −0.32 GPa, which is a bulk modulus of 32.9 GPa. Each 1% of volume changes a by 0.34% and c by 0.32%.", "The r²SCAN gap changes by −4 meV when squeezed and by +2 meV when stretched, so dE/d ln V is 0.29 eV and dE/dP is −8.7 meV per GPa.", "The least direct gap changes by +1 meV when squeezed and by −3 meV when stretched, so its dE/d ln V is −0.17 eV and its dE/dP is 5.3 meV per GPa. The two sides differ, so that slope is rough.", "The integral of the spin density's size, which is 0.15 μB per atom, changes by −2.04% when squeezed and by +2.04% when stretched, so d ln m/d ln V is 2.04.", "A slope of under 1 eV in the volume is within the method's error, so even its sign is unsure.", "The remaining notes are on the crystal's structure and ground state.", "The crystal's relaxation began in space group R-3 with 20 atoms in the primitive cell, and didn't keep that symmetry.", "Without a U, the gap in r²SCAN of a compound with moments on an open d shell can be several times too narrow."]}, "run_times": {"this_property": ["r²SCAN relaxation in a fixed cell, 5 runs (40 atoms, 54 k-points, spin-polarised): from 45 s (1 step) to 2.7 min (6 steps) on 16 vCPUs (AMD EPYC), summing to 8.6 min.", "r²SCAN single point with band energies, 3 runs (40 atoms, 54 k-points, bands at 27 k-points, spin-polarised): 73 s to 1.8 min each on 16 vCPUs (AMD EPYC), summing to 4.3 min.", "Together these used 3.4 vCPU-hours."]}}